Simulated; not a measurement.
{"fragment": "AlI3", "formula": "AlI3", "covered_by": "F*, 10 in the cell, or 9.8 a nm²", "face": "IrAl(110)", "about": "Part of a network of reactions for the thermal atomic layer deposition of IrAl on itself. The slab was cut from the crystal at rev-vdW-DF2's lattice (a = 3.006 Å), and is 6.5 Å thick, with its lowest 50% of atoms held and Al and Ir outermost. In rev-vdW-DF2 it had the lowest surface energy, by only 1 to 3%, of 8 endings of 5 low-index faces that aren't polar, each in its smallest cell, at chemical potentials midway between those of the film's equilibria with its two neighbouring solids. In rev-vdW-DF2's tests of this slab with Cl, CO and an adatom, a finer k-mesh than the energies' moved an energy of adsorption by up to 0.04 eV (2.2%), a wider cell (where the site was the same) by 0.02 eV (1.0%), and more held layers by 0.08 eV (4.1%), where the percentages are of those energies' mean size.", "method": "Plane-wave PAW DFT in our DFT code. rev-vdW-DF2 made the structures and vibrations, from starts that learned potentials proposed, and r²SCAN+rVV10, optB88-vdW and RPBE are single points on those structures. optB88-vdW is close kin to rev-vdW-DF2, so their agreement shows little. RPBE has no dispersion, so it binds large fragments too weakly, to the slab and to each other. A star marks what is adsorbed. Energies are electronic, with no zero-point energy unless they say so. PET-MAD ran with D3 dispersion. The slab is Al32Ir32, with its lowest 32 atoms held, in a cell of 1.02 nm² by 25 Å, with a dipole correction. Its k-mesh is 2×2 shifted for structures and 3×3 for energies, which are extrapolated from a Gaussian smearing of 0.2 eV. Each energy had a search for lower electronic states. rev-vdW-DF2's also tested for a magnet, and the other methods have spin only where it found one. In a bond or a structure the slab's atoms are marked (s) and the layer's (l), and z is from the slab's highest atom under the layer alone. Atoms count as bonded within 1.22 times the sum of their covalent radii plus 0.1 Å, and hollows of different stacking aren't told apart. Wavenumbers are with the slab held still, so by the reduced mass the stretch of a bond to one of its atoms is too low, by up to about half where that atom is much the lighter. The layer is held still too, so the stretch of a heavy atom's bond to one of its light atoms can be several times too low. The layer's copies are spectators, and whatever the equation names is added to them. Every structure has that same count, which stay whole on the slab but are arranged anew, and its energy is taken against the layer alone, as its own search arranged it, which needn't be the lowest way. What is added can squeeze the spectators into the rest of a small cell, which can cost more than on a wide face at this coverage. Only a metal atom that is added, bare or in a complex, may bond to spectators, and not if one of its ligands is their like. Any other bond to one counts as another species, and so as another step. Whether such a layer would form, or last at a process's temperature, isn't tested here.", "the_layer_alone_in_rev-vdW-DF2": {"copies_by_their_bonds": {"F to 1 Al": 4, "F to 2 Al and 1 Ir": 2, "F to 1 Al and 1 Ir": 2, "F to 2 Al": 2}, "it_rebuilds_the_face": "It moves atoms of the slab by up to about 1.5 Å."}, "known_errors": ["Against 9 binding energies of H, O and small molecules on Ru, Rh and Ir, derived from measurements, the mean absolute error was 0.33 eV (29% of the mean size) in rev-vdW-DF2, 0.49 (43%) in r²SCAN+rVV10, 0.33 (29%) in optB88-vdW and 0.29 (25%) in RPBE. In rev-vdW-DF2, all of them were too strong. RPBE's error is mostly that of NH₃ and two alkanes, which it binds too weakly or not at all. In rev-vdW-DF2, 7 differences between them of over 0.2 eV (0.61 on average) were 25% off, and 100% had the right sign. So rev-vdW-DF2 missed our pass mark (0.2 eV and 25%, with differences under 50% off and 85% right in sign). Trends between faces are barely tested. No measured case had a halogen, a precursor or a large ligand, or was on Mo or a compound.", "In all 26 whole reactions that were checked against tabulated enthalpies (of metal halides, carbonyls and RuO₄), all four methods put the way from the gaseous precursor to the film too far uphill, by a mean 1.6 to 1.9 eV a molecule (47% to 57% of the mean size). Their spread doesn't show this error, and how it's shared among the steps is unknown.", "That check is of clean faces. Among spectators only two values were checked, water's binding among O on Ru and CO's barrier to burning among O on Rh (with 0.44 of a layer, against the measured 0.5), and the mean absolute error was 0.18 eV (20% of the mean size) in rev-vdW-DF2, 0.33 (37%) in r²SCAN+rVV10, 0.18 (21%) in optB88-vdW and 0.27 (30%) in RPBE. These are too few for a pass.", "A lower arrangement may exist. A fragment that is no step's reactant has seldom had such a start.", "Of 161 random states and tops on covered faces, a search twice as long from another seed found one lower by over 0.1 eV for 29 (18%), by 1.12 eV at most, and only a higher one for 25. It found one for 1 of the 2 that had none.", "In 14 random cases with no spin in the narrower cells, VASP's r²SCAN+rVV10 gave the saddles' heights over their two ends within 0.008 eV of this program's on average (1.0% of their mean size), and 0.04 eV at worst."], "search": "The learned potential PET-MAD relaxed 112 starts, and then 64 changes to the lowest. The starts brought the free molecule down onto the layer or into a hole in it, or took its poses from the clean face, so a lower form may lie behind a barrier. Some were set aside, as it broke up (31 starts); one of the slab's atoms left its site (9 starts). Another learned potential relaxed the lowest again. DFT relaxed 5 of the proposed structures.", "reaction": "AlI3(g) → AlI3*", "its_energy_eV": {"covered": {"rev-vdW-DF2": -3.44, "r²SCAN+rVV10": -3.98, "optB88-vdW": -3.28, "RPBE": -1.59, "range": "2.39 eV, 78% of their mean size (0.70 eV without RPBE)", "signs": "agree"}}, "entrance": "PET-MAD pressed the molecule through the layer onto the slab and lifted it off in several ways, and DFT relaxed only the highest point of the lowest one or two, with the height of its centre held and springs that keep its bonds from stretching far, which can raise it. A point whose layer then moved by over 0.8 Å is passed over, so the easiest way in may be lower. It lay 3.2 Å from the slab, and at -0.66 eV against the free molecule in rev-vdW-DF2. So no clear barrier over the gas was seen, but the potential may hide one further in. The layer moved by up to 0.3 Å in that relaxation, so a point further in may lie higher.", "in_rev-vdW-DF2": {"bonded": "Al to 2 Al and 2 Ir; I to 2 Al and 2 Ir (×2); Al to a spectator's F (×2)", "bonds_to_the_slab_Å": {"Al1–Ir(s)": [2.7, 2.75], "Al1–Al(s)": [2.81, 2.95], "I3–Ir(s)": [2.82, 2.83], "I3–Al(s)": [3.15, 3.16], "I4–Ir(s)": [2.8, 2.87], "I4–Al(s)": [2.95, 3.01]}, "own_bonds_Å": {"Al1–I2": 2.53, "Al1–I3": 3.07, "Al1–I4": 3.06}, "bader_charge_e": 1.56, "bader_charges_e": {"Al1": 2.25, "I2": -0.6, "I3": -0.05, "I4": -0.04}, "work_function_eV": {"the_layer_alone": 6.72, "with_it": 6.32}, "wavenumbers_cm-1": "31 48 75 85 88 99 102 111 122 171 358 394", "to_the_nearest_spectators_Å": ["Al1–F(l) 1.85", "Al1–F(l) 1.87", "I4–F(l) 3.04"], "structure_Å": "Al1 0.00 0.00 0.80; I2 0.21 -0.16 3.32; I3 1.69 2.56 0.96; I4 -1.74 -2.51 0.99; Al(s) 1.72 -1.10 -1.32; Al(s) -1.75 1.35 -0.94; Ir(s) 0.79 1.38 -1.44; Ir(s) -1.11 -1.08 -1.42; Al(s) -0.09 3.77 -1.34; Al(s) 3.65 1.42 -1.25; Ir(s) 2.48 3.75 -1.47; Al(s) -3.64 -0.99 -0.67; Al(s) -0.27 -3.80 -1.30; Ir(s) -2.81 -3.40 -1.44; F(l) 1.48 -1.06 0.49; F(l) -1.45 1.18 0.87; F(l) 0.96 -3.42 -0.07"}, "notes": ["So that value says nothing of the layer's effect, and isn't given."], "doubts": ["Some of these results are doubtful; see the notes after them."], "notes_on_the_results": {"doubts": ["AlI3*, with the layer, moves an atom of the slab by about 1.55 Å, so it doesn't simply lie on the face as that was cut.", "On PET-MAD 35 of 112 starts of AlI3* broke up, so it may split where it reaches the slab, as most of those starts put it in a ready hole in the layer. Its state is only the lowest that stayed whole.", "In AlI3* one Al–I bond is 3.07 Å, against another's 2.53, so that ligand has nearly left.", "In AlI3* one Al–I bond is 3.06 Å, against another's 2.53, so that ligand has nearly left."]}, "run_times": ["a search for a fragment's layers with the learned potential PET-MAD (84 atoms): 1,885 s on 16 vCPUs (AMD EPYC).", "anneals by molecular dynamics, and relaxations with a learned potential, and not DFT (74 atoms): 93 s on one shared H100.", "relaxations with a learned potential, and not DFT, 2 runs (74 to 78 atoms): 2 s each on one shared H100.", "rev-vdW-DF2 relaxation of a slab in our DFT code, 10 runs (74 to 78 atoms): 43 to 236 s each on 16 vCPUs (AMD EPYC, Intel Xeon).", "rev-vdW-DF2 single point on a slab in our DFT code, with a search for lower electronic states, 7 runs (74 to 78 atoms): 20 to 481 s each on 16 vCPUs (AMD EPYC, Intel Xeon).", "a search for a fragment's poses with the learned potential PET-MAD (68 atoms): 512 s on 16 vCPUs (AMD EPYC).", "a search for a fragment's poses among spectators with the learned potential PET-MAD (78 atoms): 888 s on 16 vCPUs (AMD EPYC).", "r²SCAN+rVV10 single point on a slab in our DFT code, with a search for lower electronic states, 4 runs (74 to 78 atoms): 111 to 311 s each on 16 vCPUs (AMD EPYC, Intel Xeon).", "optB88-vdW single point on a slab in our DFT code, with a search for lower electronic states, 4 runs (74 to 78 atoms): 34 to 150 s each on 16 vCPUs (AMD EPYC, Intel Xeon).", "RPBE single point on a slab in our DFT code, with a search for lower electronic states, 4 runs (74 to 78 atoms): 24 to 73 s each on 16 vCPUs (AMD EPYC, Intel Xeon).", "rev-vdW-DF2 force constants of an adsorbate by finite differences in our DFT code (78 atoms): 418 s on 16 vCPUs (Intel Xeon).", "rev-vdW-DF2 relaxation with a molecule's height held in our DFT code, with the learned potential PET-MAD choosing the steps, 2 runs (78 atoms): 82 to 84 s each on 16 vCPUs (AMD EPYC)."]}